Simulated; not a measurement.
{"formula": "Lu3AlO6", "space_group": "Cmc2_1", "property": "point defect", "of": {"defect": "interstitial H"}, "method": {"name": "HSE06 supercell at one k-point, with the atoms held where r²SCAN left them after a search in PBEsol, and corrected for its size", "program": "VASP 6.6.1, with our DFT code for the band gap and the permittivities, and pydefect 0.10.1 for the correction", "known_error": "Hydrogen's levels were 0.09 eV from measured ones on average in eight semiconductors, though in wide gaps it came out deep where a shallow state is also seen."}, "notes": ["Charges from +1 to −1 were calculated, in a supercell of 80 atoms whose images lie 10.1 Å apart. There, at one mean-value k-point, away from Γ, VASP relaxed twelve defect structures with PBEsol, and then, with r²SCAN, the best at each charge that the defect held. A relaxation stops, often at its first step in the second functional, once it is predicted to gain under 4 meV more in the first or 8 meV in the second, and that gain is counted. One that runs out of steps may have up to 50 meV left. The size correction (after Kumagai and Oba) uses a static permittivity of 12.8 to 13.6 by axis.", "Only its likeliest places were calculated, so a lower one may have been missed. Only the nearest neighbours are listed, so longer bonds may be left out.", "The remaining notes are on the crystal's structure and ground state.", "The gap in r²SCAN is typically 20 to 30% too narrow, by our tests."], "caution": "Some of these results are doubtful; see the notes after them.", "values": {"host_band_gap_eV": 5.79, "stable_charges": [1, -1], "transition_levels": [{"charges": "+1/-1", "above_valence_band_eV": 3.45, "below_conduction_band_eV": 2.34}]}, "structure": {"cell": {"a": 8.642, "b": 10.806, "c": 5.269}, "sites": [["Lu", "4a", 0, 0.1023, 0], ["Lu", "8b", 0.192, 0.3947, 0.0486], ["Al", "4a", 0, 0.3049, 0.5818], ["O", "4a", 0, 0.2852, 0.2499], ["O", "4a", 0, 0.4572, 0.7091], ["O", "8b", 0.1553, 0.2367, 0.7508], ["O", "8b", 0.1609, 0.0178, 0.2749]], "relaxed_in": "r²SCAN", "starting_structure": "a calculated one from the Materials Project"}, "ground_state": {"method": "r²SCAN", "program": "our DFT code", "energy_above_hull_meV_per_atom": 30, "magnetic_order": "none"}, "notes_on_the_results": {"notes": ["VASP then ran HSE06 on three of the defect's structures and on the perfect cell, with the atoms held. Those are the states that were stable in r²SCAN or might become so, and the hybrid hasn't tested any other charge. The valence-band top is the perfect cell's highest level, moved by r²SCAN's step from its k-point to the true top, and the gap of 5.8 eV is HSE06's by our DFT code.", "As the Fermi level rises through the gap, the defect's charge goes from +1 to −1. (+1/−1) lies 3.45 eV above the valence-band top and 2.34 eV below the conduction-band bottom. It takes more than one electron at once (negative U), and there the charge 0 lies 1.46 eV higher.", "Counting from the valence-band top, the study from r²SCAN's energies, in the same gap, has (+1/−1) at 3.31 eV.", "At a charge of +1, it has 2 O at 1.12 to 1.31 Å. At a charge of −1, it has 1 Al at 1.73 Å and 2 Lu at 2.03 to 2.13 Å.", "HSE06 often makes so wide a gap too narrow, by a few tenths of an eV or, in the widest, by over 2 eV, so levels may lie further from one edge or both than is given, and one just inside the true gap may be missed."]}, "run_times": {"this_property": ["Our DFT code, r²SCAN single point (20 atoms, 48 k-points): 12 s on 4 vCPUs (AMD EPYC).", "Our DFT code, HSE06 single point with band energies (20 atoms, 36 k-points, bands at 1 k-point): 77 s on 16 vCPUs (AMD EPYC).", "Our DFT code, r²SCAN single point with band energies (20 atoms, 90 k-points, bands at 4 k-points): 28 s on 4 vCPUs (AMD EPYC).", "Our DFT code, r²SCAN DFPT Γ-point phonons, permittivity and Born charges with their ground state (20 atoms, 48 k-points, further k-points of its own for the field's response): 64 s on 16 vCPUs (AMD EPYC).", "pydefect, finite-size charge corrections, 14 runs: 2 to 3 s each on 4 vCPUs, summing to 33 s.", "Its runs, timed or not, include those on the perfect crystal, and the semilocal search for the defect's structures."]}}